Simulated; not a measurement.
{"formula": "La2Hf2O7", "space_group": "Fd-3m", "property": "relaxed structure and ground state", "method": {"name": "r²SCAN+D4", "program": "dft", "in_general": "The crystal is relaxed with density functional theory in a plane-wave PAW code, using r²SCAN+D4, with spin. That is r²SCAN, a meta-GGA functional, with the D4 correction for dispersion forces. DFT starts from a learned potential's guess (PET-MAD or PET-OMat) where that lies near the starting structure, and from the starting structure too where the guess goes far. A few collinear magnetic orders are tried wherever a moment survives, and the relaxation keeps the starting symmetry unless such an order lowers it. All this is at 0 K, for perfectly ordered crystals, without zero-point energy, spin–orbit coupling or a Hubbard U. D4 adds an attraction between pairs of atoms, whose strength goes by their elements, their numbers of neighbours and their estimated charges, and a term for triples. For many elements the pairs' strength can change abruptly with the number of neighbours, which put steps of up to 40 meV per atom in the energies of their measured crystals as we scaled the cells. Such steps turned up with Be, Na, Mg, K, Ca, Cr, Mn, Fe, Co, Ni, Rb, Sr, Tc, Ru, Pd, In, Sn, Cs, Ba, Eu, Re, Os, Tl and Pb, though seldom with some of them. Smaller ones, of up to about 7 meV per atom, also turned up with some of the other elements, most often Mo and W."}, "structure": {"origin_choice": 2, "cell": {"a": 10.753}, "sites": [["La", "16c", 0, 0, 0], ["Hf", "16d", 0.5, 0.5, 0.5], ["O", "8a", 0.125, 0.125, 0.125], ["O", "48f", 0.4199, 0.125, 0.125]], "relaxed_in": "r²SCAN+D4", "starting_structure": "a calculated one from the Materials Project", "before_relaxation": {"space_group": "Fd-3m", "origin_choice": 2, "cell": {"a": 10.739}, "sites": [["La", "16c", 0, 0, 0], ["Hf", "16d", 0.5, 0.5, 0.5], ["O", "8a", 0.125, 0.125, 0.125], ["O", "48f", 0.4205, 0.125, 0.125]]}}, "values": {"volume_Å3_per_atom": 14.13, "density_g_per_cm3": 7.98, "formation_energy_eV_per_atom": -3.899, "band_gap_eV": 4.77, "least_direct_gap_eV": 4.86, "magnetic_order": "none"}, "notes_on_the_results": {"notes": ["Relaxed La₂Hf₂O₇: space group Fd-3m, 22 atoms in the primitive cell, 14.13 Å³ per atom, 7.98 g/cm³", "Neighbours: La has 8 O (2 at 2.33 and 6 at 2.64 Å, the nearest two 180° apart). Hf has 6 O at 2.09 Å [HfO₆ octahedron, angles 83 to 97°]. O1 has 4 La at 2.33 Å. O2 has 2 Hf at 2.09 Å (131° apart) and 2 La at 2.64 Å. The shortest La–La distance is 3.80 Å, La–Hf 3.80 Å and Hf–Hf 3.80 Å.", "Formation energy: −3.899 eV per atom, from double hcp La (space group P6_3/mmc), hcp Hf (space group P6_3/mmc) and O₂ molecules.", "Magnetism: no moments survive from a start with parallel spins.", "Band gap (r²SCAN+D4): 4.77 eV, indirect, from Γ to a point near k = (0.89, 0, 0). The least direct gap is 4.86 eV, at a point near k = (0.89, 0, 0). Here k is in the reciprocal axes of the conventional cell."]}, "run_times": {"this_calculation": ["The learned potential PET-MAD, first guess at the structure, which DFT may not use (22 atoms): 8 s on 4 vCPUs (AMD EPYC).", "r²SCAN+D4 single point, 2 runs (22 atoms): 16 s (5×5×5 k-mesh) and 19 s (3×3×3 k-mesh, spin-polarised) on 4 vCPUs (Intel Xeon).", "r²SCAN+D4 relaxation (22 atoms, 3×3×3 k-mesh, 4 steps): 13 s on 4 vCPUs (Intel Xeon).", "r²SCAN+D4 single point with band energies, 3 runs (22 atoms, 3×3×3 k-mesh): from 11 s (bands at 6 k-points) to 19 s (bands at 21 k-points) on 4 vCPUs (Intel Xeon), summing to 43 s.", "Together these used 6.6 vCPU-minutes."]}}